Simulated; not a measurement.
{"formula": "Ba2GaTe", "space_group": "Cmcm", "property": "relaxed structure and formation energy", "method": {"name": "r²SCAN+rVV10", "program": "dft", "known_error": "On compounds with a large volume per atom in our tests, it missed measured formation enthalpies by 0.06 eV per atom and volumes by 1.7% on average. Its competing phases and elements may have used any of our builds. Put on one zero, their energies agreed within 0.13 meV per atom in nine of ten, but about one magnetic run in fifty ended in another state."}, "notes": ["A learned potential took the relaxation's first steps, and DFT finished it. No distortion of lower symmetry was looked for, except any that an order of spins or orbitals brings, so the crystal may be unstable against one.", "The values with spin–orbit coupling rest on a further run, with no atom moved and the spins started along c. All the others leave it out.", "The hull is built from a list of measured and predicted phases of these elements, in the same method. Most of those were relaxed by a learned potential and then loosely by DFT, which in a few left the potential's cell as it was.", "A label such as Ba1 counts that element's sites, in the structure's order.", "The formation energy is relative to bcc Ba, α-Ga and trigonal Te.", "Our list of phases has no other structure of this formula, so none was compared.", "r²SCAN+rVV10 can give a metal moments that are too large, or that the real one lacks, and can choose the wrong order."], "caution": "Some of these results are doubtful; see the notes after them.", "structure": {"cell": {"a": 4.91, "b": 27.422, "c": 4.785}, "sites": [["Ba", "4c", 0, 0.0633, 0.25], ["Ba", "4c", 0, 0.3172, 0.25], ["Ga", "4c", 0, 0.4705, 0.25], ["Te", "4c", 0, 0.1897, 0.25]], "relaxed_in": "r²SCAN+rVV10", "before_relaxation": {"source": "a calculated one from the Alexandria database", "space_group": "Cmcm", "cell": {"a": 5.037, "b": 27.918, "c": 4.769}, "sites": [["Ba", "4c", 0, 0.063, 0.25], ["Ba", "4c", 0, 0.3153, 0.25], ["Ga", "4c", 0, 0.4747, 0.25], ["Te", "4c", 0, 0.1892, 0.25]]}}, "values": {"formation_energy_eV_per_atom": -1.238, "energy_above_hull_meV_per_atom": 67, "cohesive_energy_eV_per_atom": 3.73, "band_gap_eV": 0.0, "states_at_fermi_level_per_eV_per_atom": 0.07, "unenhanced_sommerfeld_coefficient_mJ_per_K2_per_mol_of_atoms": 0.17, "density_g_per_cm3": 4.87, "volume_Å3_per_atom": 40.26, "magnetic_order": "antiferromagnetic", "kind_of_order_is_decided_in_this_method": true, "net_moment_μB_per_formula_unit": 0.0, "formation_energy_with_spin_orbit_eV_per_atom": -1.235, "band_gap_with_spin_orbit_eV": 0.0, "states_at_fermi_level_with_spin_orbit_per_eV_per_atom": 0.07, "dimensions_of_bonding": 3, "is_polar": false, "nearest_neighbours_Å": {"Ga–Ga": 2.89, "Ba–Te": 3.43}, "neighbours": {"Ba1": "1 Te at 3.47 Å and 6 Ga (2 at 3.53 and 4 at 3.55 Å)", "Ba2": "5 Te (4 at 3.43 and 1 at 3.50 Å) [BaTe₅ square pyramid]", "Ga": "2 Ga at 2.89 Å (112° apart) and 6 Ba (2 at 3.53 and 4 at 3.55 Å)", "Te": "6 Ba (4 at 3.43, 1 at 3.47 and 1 at 3.50 Å) [TeBa₆ octahedron, angles 87 to 93°]"}, "lowest_mixture_of_other_formulas": [{"formula": "BaGa", "space_group": "P-1", "share_of_atoms": 0.5, "formation_energy_eV_per_atom": -0.496, "structure_is_by_analogy": true}, {"formula": "BaTe", "space_group": "Fm-3m", "share_of_atoms": 0.5, "formation_energy_eV_per_atom": -2.114, "structure_is_from": "the Materials Project"}], "energy_above_that_mixture_meV_per_atom": 67}, "notes_on_the_results": {"notes": ["The states at the Fermi level are averaged over about 0.1 eV. Its bands overlap so little that this average may be what gives it most of them, so they and the Sommerfeld coefficient are only rough.", "Through its 1 Te, Ba1 shares corners with 5 Ba (Ba–Te–Ba 87 to 180°). Through its 5 Te, Ba2 shares edges with 8 Ba, and corners with 9 Ba (Ba–Te–Ba 87 to 180°). That count leaves out Ga.", "Against the structure on which the magnetic orders were first compared, the lowest one's relaxation strains the crystal by up to 2.6% and shifts atoms by up to 0.10 Å.", "Any gap is under 0.05 eV, as the valence and conduction bands touch or nearly do.", "With spin–orbit coupling it has no gap, as the valence and conduction bands touch. Without it there is none, as they overlap by at least 0.02 eV.", "Its bands, in r²SCAN+rVV10, touch or overlap only slightly, and that functional can close a real gap."]}, "run_times": {"relaxation_and_ground_state": ["The learned potential PET-MAD, first guess at the structure, which DFT may not use (8 atoms): 11 s on 4 vCPUs (AMD EPYC).", "r²SCAN+rVV10 single point, 6 runs (8 atoms): from 8 s (100 k-points, light settings) to 30 s (100 k-points, spin-polarised, light settings) on 4 vCPUs (AMD EPYC), summing to 1.7 min.", "r²SCAN+rVV10 single point, 5 runs (spin-polarised, light settings): from 11 s (8 atoms, 160 k-points) to 67 s (16 atoms, 80 k-points) on 16 vCPUs (AMD EPYC), summing to 2.0 min.", "r²SCAN+rVV10 relaxation, 5 runs: from 13 s (8 atoms, 288 k-points, 6 steps) to 41 s (8 atoms, 288 k-points, spin-polarised, 6 steps) on 16 vCPUs (AMD EPYC), summing to 2.5 min.", "r²SCAN+rVV10 single point with band energies, 2 runs (16 atoms, 140 k-points, spin-polarised): 40 s (bands at 28 k-points) and 59 s (bands at 135 k-points) on 16 vCPUs (AMD EPYC).", "r²SCAN+rVV10 single point with density of states (16 atoms, 30 k-points, 240-point k-mesh for the density of states, spin-polarised): 81 s on 16 vCPUs (AMD EPYC).", "r²SCAN+rVV10+SOC single point with density of states (16 atoms, 30 k-points, 240-point k-mesh for the density of states): 11 min on 16 vCPUs (AMD EPYC).", "r²SCAN+rVV10+SOC single point with band energies (16 atoms, 30 k-points, bands at 12 k-points): 29 s on 16 vCPUs (AMD EPYC).", "Together these used 5.2 vCPU-hours."]}}